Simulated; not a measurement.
{"formula": "CuCrSe4", "space_group": "P2_1/c", "property": "band gap", "method": {"name": "HSE06, without phonons or spin–orbit coupling", "program": "dft", "known_error": "In our tests HSE06 left no gap in two magnets that are measured to have one of about 1 eV or more."}, "notes": ["The calculation keeps the crystal's symmetry, so it could miss a gap that needs orbitals or charges to order, or atoms to pair.", "The remaining notes are on the crystal's structure and ground state.", "Without a U, r²SCAN can turn an insulating sulfide or selenide with moments into a metal, as r²SCAN did GaV₄S₈ in our tests, though most such metals had no gap in HSE06 either.", "r²SCAN can give a metal moments that are too large, or that the real one lacks, and can choose the wrong order."], "structure": {"cell": {"a": 6.174, "b": 6.133, "c": 6.12, "beta": 90.38}, "sites": [["Cu", "2a", 0, 0, 0], ["Cr", "2d", 0.5, 0, 0.5], ["Se", "4e", 0.1159, 0.107, 0.3867], ["Se", "4e", 0.3894, 0.6196, 0.3824]], "relaxed_in": "r²SCAN", "starting_structure": "a guess, made by putting other elements into another crystal's structure, and relaxing or resizing it with learned potentials"}, "values": {"band_gap_eV": 0.0}, "ground_state": {"method": "r²SCAN", "program": "dft", "energy_above_hull_meV_per_atom": 58, "band_gap_eV": 0.0, "magnetic_order": "antiferromagnetic"}, "notes_on_the_results": {"notes": ["The valence and conduction bands overlap, by at least 0.27 eV."]}, "run_times": {"this_property": ["HSE06 single point with band energies, 2 runs (24 atoms, 50 k-points, bands at 10 k-points, spin-polarised): 3.1 to 6.0 min each on 32 vCPUs.", "PBEsol+U single point, 6 runs (24 atoms, 8 k-points, spin-polarised): 16 to 25 s each on 4 vCPUs (Intel Xeon), summing to 2.2 min.", "PBEsol+U search for the lowest filling of the orbitals (24 atoms, 8 k-points, spin-polarised, light settings): 27 s on 4 vCPUs (Intel Xeon).", "Together these used 5.0 vCPU-hours."]}}